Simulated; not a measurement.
{"material": "ZrO2 with La on 6.25% of the cation sites and compensating vacancies on 1.56% of the O sites, with the dopants filling adjacent cation planes in turn, normal to the polar phase's b axis, stress-free", "series": ["ZrO2 with 2 La on cation sites and 1 anion vacancy, in a cell of 32 formula units, stress-free: the dopants' arrangement changes", "ZrO2 with 2 X on cation sites and 1 anion vacancy, in a cell of 32 formula units, with the dopants filling adjacent cation planes in turn, normal to the polar phase's b axis, stress-free: the element X changes", "ZrO2 with 2n La on cation sites and n anion vacancies, in a cell of 32 formula units, with the dopants filling adjacent cation planes in turn, normal to the polar phase's b axis, stress-free: the number n changes"], "method": "Plane-wave PAW DFT in our DFT code, with static nuclei, in a neutral periodic cell of 32 formula units, Zr30La2O63. Structures were searched with the learned potential PET-MAD, which also proposed the steps, and relaxed on r²SCAN+rVV10's forces at the k-point (¼, ¼, ¼). Values in r²SCAN, PBEsol and LDA are each relaxed again in that functional, on its own lattice, and HSE06's are single points on the r²SCAN+rVV10 structures. Energies, gaps and charges are taken on four k-points that include Γ, after a search for lower electronic states, which also tries spin in the main method, and in the others if the gap is narrow. A gap is between the last filled and the first empty level there, a defect's included. The smooth cutoff is centred at 570 eV, or 510 eV in HSE06. The cell's edges are free and its angles held. The polar phase's long axis is a, its polar and spacer layers alternate along b, and its polar axis is c. Space groups are those of the pure oxides. The starting state was tested for a plateau by relaxing its atoms further, towards 0.001 eV/Å, and then its cell if they moved, and any fall of over 0.5 meV per formula unit was kept. The reversed states and any minimum on a route weren't tested so. Coordinations are Hoppe's effective ones, with their weighted bond lengths. The dopants' and vacancies' sites aren't searched again in the reversed state, so it can differ in energy. Uniform reversal is a climbing elastic band on which the rows of anions along c are held in step, as is the ions' net shift along a and b. The atoms are otherwise free. A barrier is its top over the starting state. That top wasn't tested for a second unstable direction, so a lower way may lie beside it. The polarisation is half the charge that a reversal moves along c, by Berry phases. Those phases, and the images' and the reversed state's energies, are at (¼, ¼, ¼). The steepest slope is the field along c at which the band's own path would run downhill throughout. Nothing is relaxed in a field, so it only estimates the intrinsic coercive field. Real films switch by nuclei and moving walls, at lower fields. The free path holds no atoms, and its barrier depends on the cell's size. It was searched with PET-MAD, on which its way between the saddles rests. The other methods have only the saddle that is highest in the main one.", "known_errors": ["The checks against measurements give mean differences, for r²SCAN+rVV10 unless another method is named. Our marks were set beforehand. A value's is in brackets, and changes between compositions or stresses have to be within 50% of their size, with 80% going the right way.", "The polarisation by the tetragonal route, against spontaneous ones inferred from Y-doped HfO2 films: 12% off on 3 values (mark 20%). This met our marks.", "That polarisation, against √3 times the remanent one of (111) HfO2 films with Ce, Y or Zr: 2.1 times as large on 5 values (mark 20%); the changes are 46% off; 2 of 2 go the right way. This missed our marks. A remanent value counts only the part of a film that is polar and switches.", "The steepest slope of a uniform reversal's energy against its polarisation, on the route where it's least, against the coercive fields along c of (111) HfO2 films with Ce, Y or Zr: 7.7 times as large on 5 values (mark 50%). This missed our marks. Films switch by nuclei and moving walls.", "Barriers have no measured values. Other dopants weren't checked, nor the effects of vacancies or strain.", "VASP's r²SCAN+rVV10 differs by 4% on 22 barriers (of 74 meV per formula unit on average).", "In undoped crystals, on 24 barriers (of 106 meV per formula unit on average), the differences from the RPA are 5% for r²SCAN+rVV10, 7% for r²SCAN, 5% for PBEsol, 9% for LDA and 12% for HSE06.", "The free path is searched twice, the second time harder, and the lower sound one is kept. ", "Our DFT code warns that the Berry phases' mesh is coarse, but 2×2×4 k-points changed 15 polarisations by 0.3% at most.", "Another quasi-random arrangement of the dopants changed 48 uniform barriers by 11% on average, and 37 meV per formula unit at most."], "starting_state": {"r²SCAN+rVV10": {"a_b_c_A": [5.3, 5.089, 5.124], "volume_per_cation_site_A3": 34.55, "by_element": {"La": {"coordination": 6.9, "bond_A": 2.409, "bader_charge_e": 2.14}, "Zr": {"coordination": 6.6, "bond_A": 2.144, "bader_charge_e": 2.68}, "O": {"coordination": 3.3, "bond_A": 2.148, "bader_charge_e": -1.35}}, "mean_anion_shifts_from_fluorite_A": {"tetragonal_along_a": 0.354, "polar_along_c": 0.275, "antipolar_along_c": 0.273}}, "gap_eV": {"r²SCAN+rVV10": 3.86, "HSE06": 4.94}}, "uniform_reversal": {"by the tetragonal structure": {"motion": "The threefold oxygens go back through their fluorite sites, and the same layers end polar.", "barrier_meV_per_formula_unit": {"r²SCAN+rVV10": 41.9, "r²SCAN": 40.0, "PBEsol": 37.3, "HSE06": 37.9}, "polarisation_uC_per_cm2": {"r²SCAN+rVV10": 47.3, "r²SCAN": 45.1, "PBEsol": 47.7, "LDA": 49.0}, "steepest_slope_as_a_field_there_and_back_MV_per_cm": {"r²SCAN+rVV10": [16.3, 10.3], "r²SCAN": [15.9, 9.2], "PBEsol": [15.0, 10.4], "LDA": [15.0, 11.6]}, "reversed_state's_energy_meV_per_formula_unit": {"r²SCAN+rVV10": 24.4, "r²SCAN": 22.7, "PBEsol": 20.0, "LDA": 21.1}, "r²SCAN+rVV10": {"tetragonal_minimum": "yes", "anions'_mean_travel_against_the_cations_A": 0.526, "effective_charge_of_an_anion_over_that_travel_e": -1.97, "images": {"charge_switched_uC_per_cm2": [0.0, 6.5, 13.0, 19.9, 31.7, 41.2, 45.2, 50.8, 62.3, 74.7, 81.3, 87.6, 94.6], "energy_meV_per_formula_unit": [0.0, 12.1, 33.5, 40.5, 30.0, 15.2, 6.3, 15.2, 32.3, 41.8, 39.4, 32.3, 24.4], "largest_force_left_eV_per_A": 0.04}}, "top": {"r²SCAN+rVV10": {"a_b_c_A": [5.265, 5.125, 5.139], "volume_per_cation_site_A3": 34.67, "by_element": {"La": {"coordination": 6.9, "bond_A": 2.392, "bader_charge_e": 2.14}, "Zr": {"coordination": 6.4, "bond_A": 2.142, "bader_charge_e": 2.69}, "O": {"coordination": 3.2, "bond_A": 2.149, "bader_charge_e": -1.35}}, "mean_anion_shifts_from_fluorite_A": {"tetragonal_along_a": 0.282, "polar_along_c": -0.136, "antipolar_along_c": -0.108}}, "gap_eV": {"r²SCAN+rVV10": 4.12, "HSE06": 5.21}}}, "with the layers changing roles": {"motion": "The spacer layers turn polar as the polar ones turn into spacers. Halfway is the Pbcn structure, or the tetragonal one where the antipolar shift vanishes.", "barrier_meV_per_formula_unit": {"r²SCAN+rVV10": 43.0, "r²SCAN": 42.7, "PBEsol": 39.2, "HSE06": 42.3}, "polarisation_uC_per_cm2": {"r²SCAN+rVV10": 46.2, "r²SCAN": 44.1, "PBEsol": 46.4, "LDA": 48.1}, "steepest_slope_as_a_field_there_and_back_MV_per_cm": {"r²SCAN+rVV10": [10.4, 7.9], "r²SCAN": [10.1, 7.9], "PBEsol": [9.8, 7.6], "LDA": [8.9, 6.9]}, "reversed_state's_energy_meV_per_formula_unit": {"r²SCAN+rVV10": 16.7, "r²SCAN": 15.5, "PBEsol": 15.0, "LDA": 15.8}, "antipolar_shift_near_halfway_A": {"r²SCAN+rVV10": 0.03, "r²SCAN": 0.03, "PBEsol": 0.02, "LDA": 0.02}, "r²SCAN+rVV10": {"anions'_mean_travel_against_the_cations_A": 0.516, "effective_charge_of_an_anion_over_that_travel_e": -1.96, "images": {"charge_switched_uC_per_cm2": [0.0, 3.4, 7.9, 13.2, 19.0, 25.0, 31.3, 41.5, 53.8, 62.0, 68.9, 76.4, 82.1, 87.4, 92.5], "energy_meV_per_formula_unit": [0.0, 1.7, 8.3, 19.7, 31.9, 40.2, 42.9, 38.5, 35.8, 40.1, 41.9, 37.8, 29.2, 20.6, 16.7], "largest_force_left_eV_per_A": 0.04}}, "top": {"r²SCAN+rVV10": {"a_b_c_A": [5.272, 5.118, 5.125], "volume_per_cation_site_A3": 34.57, "by_element": {"La": {"coordination": 7.3, "bond_A": 2.392, "bader_charge_e": 2.14}, "Zr": {"coordination": 6.3, "bond_A": 2.139, "bader_charge_e": 2.69}, "O": {"coordination": 3.2, "bond_A": 2.147, "bader_charge_e": -1.35}}, "mean_anion_shifts_from_fluorite_A": {"tetragonal_along_a": 0.29, "polar_along_c": 0.092, "antipolar_along_c": 0.078}}, "gap_eV": {"r²SCAN+rVV10": 3.87, "HSE06": 4.94}}}, "across the cation planes": {"motion": "The threefold oxygens go on through a plane of cations, by the Pbcm structure. That moves charge the opposite way to the other two routes.", "barrier_meV_per_formula_unit": {"r²SCAN+rVV10": 131.5, "r²SCAN": 143.1, "PBEsol": 134.6, "LDA": 132.3, "HSE06": 162.6}, "polarisation_uC_per_cm2": {"r²SCAN+rVV10": 65.8, "r²SCAN": 67.4, "PBEsol": 66.1, "LDA": 66.1}, "steepest_slope_as_a_field_there_and_back_MV_per_cm": {"r²SCAN+rVV10": [15.3, 15.3], "r²SCAN": [15.9, 15.9], "PBEsol": [15.7, 15.7], "LDA": [16.0, 16.1]}, "reversed_state's_energy_meV_per_formula_unit": {"r²SCAN+rVV10": -0.1, "r²SCAN": -0.1, "PBEsol": -0.2, "LDA": -0.2}, "r²SCAN+rVV10": {"anions'_mean_travel_against_the_cations_A": 0.71, "effective_charge_of_an_anion_over_that_travel_e": -2.03, "images": {"charge_switched_uC_per_cm2": [0.0, 8.0, 18.6, 31.9, 47.9, 65.7, 83.6, 99.5, 112.9, 123.5, 131.5], "energy_meV_per_formula_unit": [0.0, 7.0, 31.8, 75.2, 114.7, 131.2, 114.7, 75.6, 32.1, 6.9, -0.1], "largest_force_left_eV_per_A": 0.07}}, "top": {"r²SCAN+rVV10": {"a_b_c_A": [5.326, 5.036, 5.036], "volume_per_cation_site_A3": 33.78, "by_element": {"La": {"coordination": 6.7, "bond_A": 2.405, "bader_charge_e": 2.13}, "Zr": {"coordination": 6.0, "bond_A": 2.126, "bader_charge_e": 2.67}, "O": {"coordination": 3.0, "bond_A": 2.121, "bader_charge_e": -1.34}}, "mean_anion_shifts_from_fluorite_A": {"tetragonal_along_a": 0.357, "polar_along_c": 0.619, "antipolar_along_c": 0.619}}, "gap_eV": {"r²SCAN+rVV10": 3.63, "HSE06": 4.67}}}}, "easiest_uniform_route": {"r²SCAN+rVV10": "by the tetragonal structure or with the layers changing roles (within 2 meV)", "r²SCAN": "by the tetragonal structure", "PBEsol": "by the tetragonal structure or with the layers changing roles (within 2 meV)", "HSE06": "by the tetragonal structure"}, "lowest_free_path_found": {"search": "PET-MAD relaxed 14 paths, towards 3 reversed states. The one that was kept, by its r²SCAN+rVV10 top, began as the route by the tetragonal structure, taken as a moving front. It has 4 high summits in PET-MAD, of which r²SCAN+rVV10 refined 1.", "barrier_meV_per_formula_unit": {"r²SCAN+rVV10": 32.8, "r²SCAN": 30.6, "PBEsol": 29.4, "LDA": 28.6, "HSE06": 28.3}, "r²SCAN+rVV10": {"barrier_eV_per_cell": 1.05, "barrier_over_the_lowest_uniform_one": 0.78, "rows_of_oxygen_at_the_top": {"under a fifth of the way": 4, "on their way": 4, "over four fifths of the way": 0}}, "top": {"r²SCAN+rVV10": {"a_b_c_A": [5.272, 5.127, 5.137], "volume_per_cation_site_A3": 34.71, "by_element": {"La": {"coordination": 7.1, "bond_A": 2.411, "bader_charge_e": 2.15}, "Zr": {"coordination": 6.4, "bond_A": 2.139, "bader_charge_e": 2.69}, "O": {"coordination": 3.2, "bond_A": 2.146, "bader_charge_e": -1.35}}, "mean_anion_shifts_from_fluorite_A": {"tetragonal_along_a": 0.295, "polar_along_c": 0.177, "antipolar_along_c": 0.166}}, "gap_eV": {"r²SCAN+rVV10": 4.14, "HSE06": 5.24}}}, "changes": {"from": "ZrO2 with La on 6.25% of the cation sites and compensating vacancies on 1.56% of the O sites, stress-free", "the barrier to uniform reversal by the tetragonal structure, in meV per formula unit": {"r²SCAN+rVV10": -5.2, "r²SCAN": -7.7, "PBEsol": -5.7, "HSE06": -6.5, "methods_agree_on_the_sign": "too close to tell"}, "the barrier to uniform reversal with the layers changing roles, in meV per formula unit": {"r²SCAN+rVV10": 6.1, "r²SCAN": 8.1, "HSE06": 7.7, "methods_agree_on_the_sign": "yes among these, but there is no value in LDA", "note": "The other case's record lists a doubt on this."}, "the barrier to uniform reversal across the cation planes, in meV per formula unit": {"r²SCAN+rVV10": 7.8, "r²SCAN": 8.6, "PBEsol": 8.2, "LDA": 7.8, "HSE06": 10.0, "methods_agree_on_the_sign": "yes"}, "the barrier on the lowest free path found, in meV per formula unit": {"r²SCAN+rVV10": 2.2, "r²SCAN": 1.5, "PBEsol": 1.3, "LDA": 3.3, "HSE06": 1.0, "methods_agree_on_the_sign": "too close to tell", "note": "The two paths lead to different reversed states, by different routes, which the methods can rank differently."}, "the polarisation that reverses by the tetragonal structure, in μC/cm²": {"r²SCAN+rVV10": 1.9, "r²SCAN": 1.4, "PBEsol": 1.5, "LDA": 3.7, "methods_agree_on_the_sign": "yes"}, "the polarisation that reverses across the cation planes, in μC/cm²": {"r²SCAN+rVV10": 0.4, "r²SCAN": 0.6, "PBEsol": 0.4, "LDA": 0.4, "methods_agree_on_the_sign": "yes"}}, "r²SCAN+rVV10_structure_at_the_top_by_the_tetragonal_structure": {"cell_A": [[10.529, 0.0, 0.0], [0.0, 10.251, 0.0], [0.0, 0.0, 10.278]], "fractional_positions": {"La": "0.9933 0.9982 0.0275; 0.9956 0.0001 0.5161", "Zr": "0.0100 0.2533 0.2727; 0.0093 0.2441 0.7755; 0.9902 0.5073 0.0256; 0.9935 0.5088 0.5275; 0.0233 0.7418 0.2667; 0.0148 0.7390 0.7782; 0.2635 0.0083 0.2756; 0.2598 0.0101 0.7792; 0.2444 0.2478 0.0234; 0.2396 0.2487 0.5252; 0.2620 0.5100 0.2808; 0.2604 0.5030 0.7777; 0.2542 0.7517 0.0247; 0.2409 0.7471 0.5310; 0.4996 0.0044 0.0279; 0.4899 0.0064 0.5311; 0.5072 0.2514 0.2757; 0.5118 0.2450 0.7768; 0.4867 0.5010 0.0300; 0.4891 0.5083 0.5285; 0.5088 0.7559 0.2773; 0.5063 0.7454 0.7818; 0.7431 0.0161 0.2792; 0.7562 0.0057 0.7720; 0.7443 0.2515 0.0266; 0.7378 0.2459 0.5285; 0.7625 0.5124 0.2826; 0.7631 0.5020 0.7725; 0.7299 0.7266 0.0215; 0.7317 0.7425 0.5318", "O": "0.1540 0.1220 0.1504; 0.1174 0.1339 0.3886; 0.1473 0.1191 0.6513; 0.1183 0.1253 0.8938; 0.0792 0.3551 0.1164; 0.1694 0.3705 0.3782; 0.0765 0.3532 0.6193; 0.1696 0.3617 0.8740; 0.1416 0.6096 0.1522; 0.1119 0.6230 0.4048; 0.1439 0.6039 0.6509; 0.1123 0.6183 0.9058; 0.1218 0.8502 0.1336; 0.1574 0.8691 0.3803; 0.0924 0.8379 0.6298; 0.1655 0.8624 0.8777; 0.3990 0.1343 0.1476; 0.3585 0.1389 0.3980; 0.3929 0.1405 0.6490; 0.3643 0.1314 0.9010; 0.3326 0.3952 0.1261; 0.4219 0.3998 0.3716; 0.3315 0.3997 0.6197; 0.4186 0.3892 0.8750; 0.3957 0.6388 0.1455; 0.3592 0.6415 0.3955; 0.3919 0.6433 0.6456; 0.3613 0.6299 0.8954; 0.3623 0.8867 0.1367; 0.4139 0.8943 0.3807; 0.3321 0.9001 0.6255; 0.4103 0.8834 0.8875; 0.6420 0.1172 0.1442; 0.6021 0.1221 0.3988; 0.6376 0.1140 0.6456; 0.6084 0.1133 0.8953; 0.5801 0.3525 0.1169; 0.6727 0.3608 0.3676; 0.5797 0.3563 0.6200; 0.6713 0.3557 0.8661; 0.6374 0.6115 0.1516; 0.6069 0.6206 0.4004; 0.6371 0.6129 0.6550; 0.6093 0.6143 0.9044; 0.6187 0.8679 0.1412; 0.6607 0.8679 0.3896; 0.5779 0.8606 0.6396; 0.6609 0.8606 0.8899; 0.8810 0.1573 0.1516; 0.8502 0.1418 0.3952; 0.8799 0.1498 0.6548; 0.8522 0.1375 0.8960; 0.8254 0.4139 0.1135; 0.9246 0.4105 0.3605; 0.8274 0.4060 0.6080; 0.9216 0.3965 0.8668; 0.8923 0.6527 0.1419; 0.8602 0.6530 0.4010; 0.8926 0.6374 0.6524; 0.8568 0.6312 0.9002; 0.8966 0.9006 0.2438; 0.8162 0.8988 0.6023; 0.9059 0.8871 0.8433"}}, "run_times": ["tighter r²SCAN+rVV10 relaxations of the phases in our DFT code, 4 runs (95 atoms): 39 to 151 s each on 8 vCPUs (AMD EPYC, Intel Xeon).", "one route's r²SCAN+rVV10 relaxations and elastic bands in our DFT code, with starts and steps from PET-MAD, 4 runs (95 atoms): 548 to 1,399 s each on 8 vCPUs (AMD EPYC, Intel Xeon).", "a search for paths with PET-MAD, and its r²SCAN+rVV10 saddles in our DFT code, 2 runs (95 atoms): 1,434 to 2,291 s each on 16 vCPUs (AMD EPYC).", "r²SCAN+rVV10 single points in our DFT code, with a search for lower electronic states and Bader charges (95 atoms): 6,460 s on 8 vCPUs (Intel Xeon).", "the phases, bands and saddle relaxed again in r²SCAN, in our DFT code, with steps from PET-MAD (95 atoms): 6,901 s on 8 vCPUs (Intel Xeon).", "tighter r²SCAN relaxations of the phases in our DFT code (95 atoms): 548 s on 8 vCPUs (Intel Xeon).", "r²SCAN single points in our DFT code, with a search for lower electronic states (95 atoms): 806 s on 8 vCPUs (Intel Xeon).", "the phases, bands and saddle relaxed again in PBEsol, in our DFT code, with steps from PET-MAD (95 atoms): 6,370 s on 8 vCPUs (Intel Xeon).", "tighter PBEsol relaxations of the phases in our DFT code (95 atoms): 191 s on 8 vCPUs (Intel Xeon).", "PBEsol single points in our DFT code, with a search for lower electronic states (95 atoms): 194 s on 8 vCPUs (Intel Xeon).", "the phases, bands and saddle relaxed again in LDA, in our DFT code, with steps from PET-MAD (95 atoms): 6,567 s on 8 vCPUs (Intel Xeon).", "tighter LDA relaxations of the phases in our DFT code (95 atoms): 266 s on 8 vCPUs (AMD EPYC).", "LDA single points in our DFT code, with a search for lower electronic states (95 atoms): 228 s on 8 vCPUs (Intel Xeon).", "HSE06 single points in our DFT code, with a search for lower electronic states (95 atoms): 57 s on one H100.", "r²SCAN+rVV10 single points in our DFT code, with a search for lower electronic states and Berry phases (95 atoms): 2,822 s on 8 vCPUs (Intel Xeon).", "r²SCAN single points in our DFT code, with a search for lower electronic states and Berry phases (95 atoms): 2,417 s on 8 vCPUs (AMD EPYC).", "PBEsol single points in our DFT code, with a search for lower electronic states and Berry phases (95 atoms): 808 s on 8 vCPUs (AMD EPYC).", "LDA single points in our DFT code, with a search for lower electronic states and Berry phases (95 atoms): 385 s on 8 vCPUs (AMD EPYC)."]}